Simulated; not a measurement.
{"formula": "MgGa2Te4", "space_group": "I-42m", "property": "effective masses", "method": {"name": "r²SCAN+rVV10 without spin–orbit coupling or phonons, as the bare bands' conductivity masses, averaged over each edge's carriers at 300 K", "program": "The DFT code and BoltzTraP2 26.3.1", "known_error": "In our tests against HSE06 with spin–orbit coupling, r²SCAN's mean masses were 8% off for the electrons of 12 semiconductors and 13% off for the holes of nine, which were mostly too light."}, "notes": ["A carrier's mass is the harmonic mean over directions.", "The distance to the next band is the least at one k-point, among the states within 0.1 eV of the edge.", "Spin–orbit coupling on its heavy atoms can change the masses markedly.", "Spin–orbit coupling splits a degenerate valence top, and can make the holes' density-of-states mass lighter.", "The remaining notes are on the crystal's structure and ground state.", "Without spin–orbit coupling, a narrow gap in r²SCAN+rVV10 of a compound of Sb, Te, Hg or Tl can be too wide as well as too narrow.", "With spin–orbit coupling a gap in r²SCAN+rVV10 is usually too narrow, so it needn't be nearer the real one than the gap without."], "caution": "The crystal's structure or ground state is in some doubt; see the notes after the results.", "values": {"electron_mass_mₑ": 0.18, "electron_masses_by_direction_mₑ": {"in the ab plane": 0.17, "along c": 0.21}, "electron_density_of_states_mass_mₑ": 0.2, "effective_density_of_conduction_states_at_300_K_per_cm3": 2.3e+18, "conduction_bottom_at": "Γ", "distance_to_the_next_conduction_band_eV": 1.13, "hole_mass_mₑ": 0.54, "hole_masses_by_direction_mₑ": {"in the ab plane": 0.46, "along c": 0.81}, "hole_density_of_states_mass_mₑ": 2.2, "effective_density_of_valence_states_at_300_K_per_cm3": 8.1e+19, "valence_top_at": "Γ", "distance_to_the_next_valence_band_eV": 0.0}, "structure": {"cell": {"a": 5.957, "c": 12.484}, "sites": [["Mg", "2a", 0, 0, 0], ["Ga", "4d", 0, 0.5, 0.25], ["Te", "8i", 0.2255, 0.2255, 0.3773]], "relaxed_in": "r²SCAN+rVV10", "starting_structure": "a calculated one from the Alexandria database"}, "ground_state": {"method": "r²SCAN+rVV10", "program": "dft", "energy_above_hull_meV_per_atom": 19, "magnetic_order": "none"}, "notes_on_the_results": {"notes": ["Two bands meet at the valence top, to within 5 meV.", "The remaining notes are on the crystal's structure and ground state.", "The crystal lies 19 meV per atom above another structure of this formula, one built by analogy with a form of ZnGa₂Te₄, in space group I-4."]}, "run_times": {"this_property": ["r²SCAN+rVV10 single point with band energies, 2 runs (7 atoms, 147 k-points): 9 s (bands at 1 k-point) and 11 s (bands at 30 k-points) on 4 vCPUs (AMD EPYC).", "r²SCAN+rVV10 single point with band energies, 5 runs (7 atoms, 147 k-points): from 9 s (bands at 250 k-points) to 19 s (bands at 320 k-points) on 16 vCPUs (AMD EPYC), summing to 69 s.", "BoltzTraP2, band interpolation and Boltzmann transport (7 atoms, 4 bands, 655 irreducible k-points): 12 s on 4 vCPUs (AMD EPYC).", "Together these used 21 vCPU-minutes."]}}